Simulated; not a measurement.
{"formula": "MgTe", "space_group": "R3m", "property": "phonon spectrum", "method": {"name": "harmonic phonons by finite displacements in r²SCAN+rVV10", "program": "The DFT code for the forces and phonopy 4.13 for the dynamical matrices, with our own scripts for the force constants, their interpolation and the sums", "known_error": "In our tests of r²SCAN on insulators without moments, the highest optical frequency at Γ, without any longitudinal shift, was typically 1.3% from the measured one (91 crystals) and the entropy at 298 K 1.2% (62), with nine in ten within about 6 and 4%, but one soft polar mode was 30% too low. Those tests had phonopy's usual interpolation, and not this one, which hasn't been tested against measurement. It's least sure for the softest sound waves, which it can make too stiff or too soft, and so for the displacements, above all in layers, chains or molecules."}, "notes": ["The force constants are from frozen waves at 4 distinct wavevectors, on a superlattice that is at least 9 Å across.", "The LO–TO splitting is from Born charges and ε∞ found by perturbation theory with r²SCAN.", "The optical frequencies at Γ are without the shift of the longitudinal modes.", "On a superlattice under 10 Å across the displacements may be off by 5% or more, since it has few of the long waves on which they rest.", "The sums over the modes are given whether or not the crystal survives to each temperature, and leave out anharmonicity and thermal expansion.", "An instability between the calculated wavevectors could be missed, as could a weak one to a uniform strain.", "The Debye temperature is that of a Debye spectrum with the same mean frequency, and can lie far from the usual one, which rests on the sound waves.", "Wavevectors q are in the reciprocal axes of the conventional cell.", "The values leave out spin–orbit coupling.", "The remaining notes are on the crystal's structure and ground state.", "The gap in r²SCAN+rVV10 is typically 20 to 30% too narrow, by our tests.", "With spin–orbit coupling a gap in r²SCAN+rVV10 is usually too narrow, so it needn't be nearer the real one than the gap without."], "values": {"has_imaginary_modes": false, "highest_frequency_cm-1": 292, "optical_frequencies_at_gamma_cm-1": [36, 36, 37, 37, 102, 104, 238, 238, 239, 240, 240, 243, 243, 275, 277], "highest_longitudinal_frequency_at_gamma_cm-1": 292, "frequencies_at_zone_boundary_cm-1": {"q = (0, 0, 3/2)": [23, 23, 24, 24, 40, 40, 59, 59, 120, 238, 238, 241, 241, 242, 242, 270, 285, 287], "q = (1/2, 0, 1/2)": [39, 48, 54, 54, 61, 68, 112, 118, 122, 232, 233, 234, 234, 238, 239, 269, 274, 284], "q = (0, 1/2, 1)": [46, 46, 47, 56, 61, 70, 112, 118, 122, 232, 233, 234, 236, 237, 238, 272, 276, 282]}, "dispersion_cm-1": {"(ζ, 0, 0)": {"ζ = 0": [0, 0, 0, 36, 36, 37, 37, 102, 104, 238, 238, 239, 240, 240, 243, 275, 277, 292], "ζ = 3/8*": [37, 50, 51, 53, 63, 67, 100, 116, 117, 233, 234, 235, 236, 239, 240, 270, 276, 280], "ζ = 3/4*": [32, 33, 43, 46, 50, 75, 86, 96, 114, 235, 235, 237, 238, 242, 246, 261, 282, 284], "ζ = 9/8*": [24, 25, 32, 44, 44, 53, 56, 78, 116, 237, 238, 240, 240, 242, 242, 268, 282, 288], "ζ = 3/2": [46, 46, 47, 56, 61, 70, 112, 118, 122, 232, 233, 234, 236, 237, 238, 272, 276, 282]}, "(ζ, ζ, 0)": {"ζ = 0": [0, 0, 0, 36, 36, 37, 37, 102, 104, 238, 238, 239, 240, 240, 243, 275, 277, 292], "ζ = 1/6*": [38, 45, 55, 60, 63, 65, 81, 108, 108, 233, 234, 236, 240, 243, 247, 270, 273, 277], "ζ = 1/4*": [51, 56, 57, 65, 74, 78, 102, 115, 116, 230, 231, 236, 242, 247, 250, 264, 267, 270], "ζ = 1/3*": [45, 53, 61, 75, 82, 87, 110, 113, 116, 230, 232, 233, 249, 253, 255, 257, 260, 262], "ζ = 1/2": [46, 46, 47, 56, 61, 70, 112, 118, 122, 232, 233, 234, 236, 237, 238, 272, 276, 282]}, "(0, 0, ζ)": {"ζ = 0": [0, 0, 0, 36, 36, 37, 37, 102, 104, 238, 238, 240, 240, 243, 243, 275, 277, 291], "ζ = 3/8*": [6, 6, 15, 34, 34, 38, 38, 94, 110, 238, 238, 240, 240, 243, 243, 274, 279, 291], "ζ = 3/4*": [13, 13, 30, 31, 31, 39, 39, 84, 115, 238, 238, 240, 240, 242, 242, 272, 281, 290], "ζ = 9/8*": [18, 18, 28, 28, 40, 40, 45, 72, 119, 238, 238, 240, 240, 242, 242, 271, 283, 288], "ζ = 3/2": [23, 23, 24, 24, 40, 40, 59, 59, 120, 238, 238, 241, 241, 242, 242, 270, 285, 287]}}, "density_of_states": {"bin_width_cm-1": 20, "percent_of_modes": [0, 5, 18, 11, 3, 12, 0, 0, 0, 0, 0, 22, 12, 13, 4]}, "mean_frequency_cm-1": 160, "mean_frequency_by_element_cm-1": {"Mg": 228, "Te": 92}, "debye_temperature_of_the_mean_frequency_K": 307, "widest_gap_cm-1": 107, "branch_groups": [{"branches": 9, "range_cm-1": [0, 122], "kinetic_energy_percent": {"Te": 88, "Mg": 12}}, {"branches": 9, "range_cm-1": [229, 292], "kinetic_energy_percent": {"Mg": 88, "Te": 12}}], "zero_point_energy_meV_per_atom": 29.8, "vibrational_free_energy_meV_per_atom": {"50 K": 28, "100 K": 23, "200 K": -1, "298 K": -35, "600 K": -183, "1000 K": -439}, "vibrational_entropy_J_per_K_mol_atoms": {"50 K": 6.9, "100 K": 15.6, "200 K": 28.9, "298 K": 38.0, "600 K": 54.8, "1000 K": 67.4}, "isochoric_heat_capacity_J_per_K_mol_atoms": {"50 K": 9.4, "100 K": 16.0, "200 K": 21.8, "298 K": 23.4, "600 K": 24.5, "1000 K": 24.8}, "isochoric_specific_heat_at_298_K_J_per_g_K": 0.308, "mean_on_site_force_constant_N_per_m": {"Mg": 81, "Te": 92}, "rms_displacement_along_one_axis_at_298_K_Å": {"Mg": 0.145, "Te": 0.134}, "rms_displacement_along_one_axis_at_0_K_Å": {"Mg": 0.064, "Te": 0.045}, "rms_displacement_by_axis_at_298_K_Å": {"Mg": {"c": 0.147, "perpendicular to c": 0.144}, "Te": {"c": 0.134, "perpendicular to c": 0.134}}}, "measured": ["Measured on MgTe (phase not stated): standard entropy 74.5 J/(mol K) (298 K).", "Measured on MgTe (phase not stated): zone-centre LO phonon 292 cm⁻¹ (300 K, Raman spectroscopy)."], "structure": {"cell": {"a": 4.559, "c": 33.413}, "sites": [["Mg", "3a", 0, 0, 0], ["Mg", "3a", 0, 0, 0.222], ["Mg", "3a", 0, 0, 0.4444], ["Te", "3a", 0, 0, 0.0835], ["Te", "3a", 0, 0, 0.3056], ["Te", "3a", 0, 0, 0.528]], "relaxed_in": "r²SCAN+rVV10", "starting_structure": "a calculated one from the Alexandria database"}, "ground_state": {"method": "r²SCAN+rVV10", "program": "dft", "energy_above_hull_meV_per_atom": 0, "magnetic_order": "none"}, "notes_on_the_results": {"notes": ["For the interpolation, each force constant, apart from the dipoles' part, which is summed by Ewald's method, is shared among its pair's periodic images, with weights that fall as the seventh power of their distance, and the shares are then adjusted to meet Born and Huang's conditions of rotational invariance and zero stress. That leaves the modes at the superlattice's own wavevectors as they were calculated.", "The zone's boundary is listed only where a wave doubles the cell. The softest mode there has 84% of its kinetic energy on Te and 16% on Mg, and moves the atoms mostly perpendicular to c.", "The dispersion's lines are in the reciprocal axes of the conventional cell, and run from Γ up to the wave that doubles the primitive cell. A point with * is interpolated, which is least sure for the lowest branches, and can make a real mode imaginary, or an imaginary one real. At ζ = 0 the longitudinal modes have their shift for that direction. On a superlattice under 10 Å across, a low mode with * can be off by half or more, as one was in our test of HfVGe."]}, "run_times": {"this_property": ["r²SCAN+rVV10 single point, 13 runs (6 atoms, 128 k-points): 16 to 48 s each on 4 vCPUs, summing to 7.2 min.", "r²SCAN+rVV10 single point, 30 runs (12 atoms, 64 k-points): 9 to 20 s each on 16 vCPUs, summing to 7.2 min.", "r²SCAN DFPT permittivity and Born charges with their ground state (6 atoms, 50 k-points, further k-points of its own for the field's response): 83 s on 4 vCPUs (Intel Xeon).", "phonopy, phonon spectrum and thermal properties from given force constants (6 atoms): 2 s on 4 vCPUs (AMD EPYC).", "phonopy, phonon spectrum and thermal properties from given force constants (6 atoms): 5 s on 1 vCPU (Intel Xeon).", "phonopy, phonon density of states from given force constants (6 atoms): 2 s on 1 vCPU (Intel Xeon).", "phonopy, phonon dispersion from given force constants (6 atoms): 1 s on 1 vCPU (Intel Xeon).", "Together these used 2.5 vCPU-hours."]}}